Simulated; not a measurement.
{"formula": "AgSbTe2", "space_group": "R-3m", "property": "surface energy and work function", "of": {"face": "(1 0 -1 1)", "termination": "half a plane of Sb, with Te at 0.90 Å beneath it as cut"}, "method": {"name": "r²SCAN+rVV10 on a slab", "program": "dft", "known_error": "In our r²SCAN tests, work functions were 0.2 eV too low on average and up to 0.7 (37 faces of 16 crystals), and five elements' mean surface energies within 21% of measurement; compounds' are untested."}, "notes": ["The surface stress is rough: in our test on one face of a metal, it went from 0.8 to 1.9 N/m with the mesh and the thickness.", "The cut leaves half of one plane on each side, and a face that ends in a whole plane can have very different values.", "The cut breaks 9.9 Sb–Te (3.08 Å) and 6.6 Ag–Te (2.98 Å) bonds per nm², for the two new faces together.", "The slab is bare and stoichiometric. A learned potential (PET-OMat) chose its cut and starting positions, from which r²SCAN+rVV10 relaxed it, with its middle held. A reconstruction may have been missed, and no other thickness was tried.", "The values leave out spin–orbit coupling.", "The remaining notes are on the crystal's structure and ground state.", "r²SCAN+rVV10 puts Cu's and Ag's filled d levels too high, so such a compound's gap is typically 0.6 to 1.1 eV too narrow, and can close."], "structure": {"cell": {"a": 4.314, "c": 20.698}, "sites": [["Ag", "3a", 0, 0, 0], ["Sb", "3b", 0, 0, 0.5], ["Te", "6c", 0, 0, 0.2541]], "relaxed_in": "r²SCAN+rVV10", "starting_structure": "a calculated one from the Materials Project", "slab": {"atoms": 32, "thickness_A": 14.7, "surface_cell": {"a": 7.33, "b": 8.63, "gamma": 72.9}}}, "values": {"surface_energy_J_per_m2": 0.49, "work_function_eV": 4.32, "tensile_surface_stress_averaged_over_directions_N_per_m": 0.4, "outer_atoms_move_out_from_slab_middle_A": {"Sb": -0.24}}, "ground_state": {"method": "r²SCAN+rVV10", "program": "dft", "energy_above_hull_meV_per_atom": 11, "magnetic_order": "none"}, "notes_on_the_results": {"notes": ["Another cut of this face gives 0.48 J/m²."]}, "run_times": {"this_property": ["The learned potential PET-OMat, first guess at the structure, which DFT may not use (4 atoms): 11 s on 4 vCPUs (AMD EPYC).", "The learned potential PET-OMat, screening and relaxations of candidate slabs, 3 runs (at most 112 atoms): from 28 s (1 face) to 2.7 min (13 faces) on 16 vCPUs, summing to 4.4 min.", "r²SCAN+rVV10 relaxation in a fixed cell, 4 runs (cell with vacuum): from 24 s (16 atoms, 45 k-points, 7 steps) to 84 s (32 atoms, 25 k-points, 9 steps) on 16 vCPUs (AMD EPYC), summing to 3.3 min.", "r²SCAN+rVV10 single point, 7 runs: from 27 s (20 atoms, 91 k-points, cell with vacuum) to 76 s (32 atoms, 56 k-points, cell with vacuum) on 16 vCPUs (AMD EPYC), summing to 5.1 min.", "r²SCAN+rVV10 single point (4 atoms, 2,002 k-points): 60 s on 4 vCPUs (AMD EPYC).", "r²SCAN+rVV10 single point with band energies, 2 runs (cell with vacuum): 35 s (16 atoms, 104 k-points, bands at 26 k-points) and 76 s (32 atoms, 52 k-points, bands at 21 k-points) on 16 vCPUs (AMD EPYC).", "Together these used 4.0 vCPU-hours.", "These runs were for 4 cuts of its faces together."]}}